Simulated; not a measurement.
{"formula": "ScInF4", "space_group": "C2/c", "property": "orbital make-up of the electronic states", "method": {"name": "r²SCAN, with Löwdin's projections of the states", "program": "our DFT code", "known_error": "In our tests on 61 crystals, our DFT code and VASP agreed within 0.05 eV on a centre and 1 point on a share nine times in ten, but another choice of orbitals often changes a share by 10 to 60% of itself, and typically moves a centre by 0.1 eV, or by 0.3 for an early metal's d and 0.7 for a metal's p."}, "notes": ["Our DFT code projects the states on free atoms' orbitals, made orthogonal by Löwdin's method, and our own script averages over energy, so counts and shares are approximate.", "A shell's centre is the mean energy of the middle 80% of its filled states, over all its element's atoms, and its marks are the means around their 10% and 90% points. Its count includes its share of the bonds, so a formally empty shell has one too.", "What a shell has below the lowest energy that is counted, as in the 2s bands of N, O and F, is left out, so its count can be short.", "Energies are from the valence-band top, and states are counted down to −12 eV, or −17 for In 5s. A shell may have gaps between its marks, so its centre is a mean and needn't be a level. Weight in a distant band can pull a mark far out, and the centre too.", "The shares of the highest filled and the lowest empty state are means over any states that are degenerate with them. Those within 0.3 eV can differ, since a flatter band nearby can outweigh that state.", "The rest of the states lies in shells that aren't named, such as most elements' outer s, or in no orbital, as between the atoms. Most metals' empty p shells aren't projected on, so their neighbours' counts and shares take in part of that weight.", "The d shell of Sc is wide enough to take in part of the neighbours' states, so its weight in the filled states can be too high.", "These states are calculated without spin–orbit coupling, which would split In 5p.", "The remaining notes are on the crystal's structure and ground state.", "The gap of a halide in r²SCAN is typically 25 to 35% too narrow, by our tests."], "structure": {"cell": {"a": 13.426, "b": 5.235, "c": 5.733, "beta": 106.05}, "sites": [["Sc", "4c", 0.25, 0.25, 0], ["In", "4e", 0, 0.2521, 0.25], ["F", "8f", 0.1078, 0.1024, 0.9403], ["F", "8f", 0.2084, 0.4564, 0.6865]], "relaxed_in": "r²SCAN", "starting_structure": "a calculated one from the Alexandria database"}, "values": {"filled_shells": {"Sc 3d": {"electrons_per_atom": 1.0, "centre_eV": -6.05, "lower_mark_eV": -6.9, "upper_mark_eV": -4.7}, "In 5s": {"electrons_per_atom": 1.8, "centre_eV": -1.79, "lower_mark_eV": -6.3, "upper_mark_eV": -0.3}, "In 5p": {"electrons_per_atom": 0.5, "centre_eV": -3.98, "lower_mark_eV": -6.3, "upper_mark_eV": -0.9}, "F 2p": {"electrons_per_atom": 5.6, "centre_eV": -5.25, "lower_mark_eV": -6.5, "upper_mark_eV": -4.3}}, "shares_within_0.3_eV_of_the_valence_band_top_percent": {"In 5s": 79, "F 2p": 13, "In 5p": 5, "Sc 3d": 2, "the rest": 1}, "shares_within_0.3_eV_of_the_conduction_band_bottom_percent": {"Sc 3d": 85, "In 5p": 9, "F 2p": 3, "the rest": 2}, "shares_of_the_highest_filled_state_percent": {"In 5s": 82, "F 2p": 14, "In 5p": 4, "the rest": 1}, "shares_of_the_lowest_empty_state_percent": {"Sc 3d": 98, "In 5p": 1, "F 2p": 1}}, "ground_state": {"method": "r²SCAN", "program": "our DFT code", "energy_above_hull_meV_per_atom": 16, "magnetic_order": "none"}, "run_times": {"this_property": ["Our DFT code, r²SCAN single point with density of states (12 atoms, 5×5×5 k-mesh, 1,440-point k-mesh for the density of states): 26 s on 16 vCPUs (AMD EPYC)."]}}